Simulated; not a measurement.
{"formula": "LaPt", "space_group": "Cmcm", "property": "plasma frequency and Fermi velocity", "method": {"name": "r²SCAN", "program": "The DFT code and BoltzTraP2 26.3.1", "known_error": "In our tests on 28 metals, its plasma frequencies missed the measured ones by 13% in the median and were mostly too high, most of all in the magnets Fe and FeSn, at 1.7 and 2.6 times the measured."}, "notes": ["BoltzTraP2 interpolated the bands from 910 irreducible k-points. The sums over the Fermi surface are at 300 K, without spin–orbit coupling. The plasma frequency is Drude's, unscreened. All electrons are taken to have one mean free path λ, which isn't calculated. Correlations that make electrons heavier are left out."], "values": {"plasma_frequency_eV": 5.25, "rms_fermi_velocity_1e5_m_per_s": 6.05, "resistivity_times_mean_free_path_1e-16_ohm_m2": 11.3, "lowest_plasma_frequency_eV": 4.36, "highest_plasma_frequency_eV": 6.07, "resistivity_times_mean_free_path_along_best_axis_1e-16_ohm_m2": 8.53, "resistivity_times_mean_free_path_along_worst_axis_1e-16_ohm_m2": 16.3}, "structure": {"cell": {"a": 3.988, "b": 11.177, "c": 4.541}, "sites": [["La", "4c", 0, 0.1352, 0.25], ["Pt", "4c", 0, 0.4081, 0.25]], "relaxed_in": "r²SCAN", "starting_structure": "a calculated one from the Materials Project"}, "ground_state": {"method": "r²SCAN", "program": "dft", "energy_above_hull_meV_per_atom": 0, "magnetic_order": "none"}, "notes_on_the_results": {"notes": ["The plasma frequency is 6.07 eV along c, 5.18 along a and 4.36 along b, with a root mean square of 5.25.", "The resistivity times λ is 8.53 × 10⁻¹⁶ Ω m² along c, 11.5 along a and 16.3 along b, with a harmonic mean of 11.3."]}, "run_times": {"this_property": ["r²SCAN single point with band energies, 4 runs (4 atoms, 480 k-points): from 10 s to 22 s (both of those: bands at 320 k-points) on 4 vCPUs, summing to 60 s.", "r²SCAN single point with band energies (4 atoms, 480 k-points, bands at 910 k-points): 19 s on 16 vCPUs (Intel Xeon).", "BoltzTraP2, band interpolation and Boltzmann transport, 3 runs (4 atoms, 4 bands): from 3 s (136 irreducible k-points) to 5 s (910 irreducible k-points) on 4 vCPUs (AMD EPYC), summing to 12 s.", "Together these used 9.9 vCPU-minutes."]}}